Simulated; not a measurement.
{"what": "Modifying a surface, as before an etch: added Cl, on bare Cu(111)", "coverage": "9 Cl atoms in the cell, which is 13.7 per nm², or 3/4 for each (1×1) cell of the unreconstructed face", "series": "The coverage changes, through 1, 3, 4, 6, 9 and 12 in the cell.", "method": "Plane-wave PAW DFT in our DFT code, with a smooth cutoff centred on 570 eV, a shifted 4×4 mesh, a dipole correction, and Gaussian smearing of 0.2 eV, extrapolated to zero. Slabs and gases were relaxed in r²SCAN+rVV10. RPBE and rev-vdW-DF2 are single points on the r²SCAN+rVV10 structures and lattice, and of those only rev-vdW-DF2 has dispersion. The cell keeps the untreated lattice, so a modified layer can be strained. Energies have no zero-point, thermal or spin–orbit terms, and none is a barrier. Each slab's energy had a search for lower electronic states, spin-polarised ones included. Each gas is the lowest of a few shapes, in each functional's own lowest spin, which needn't be the measured ground state.", "starting_surface": "Cu₆₀, over 65.9 Å². The slab was cut from the bulk crystal, with 5 atomic layers. The lowest 2 are held at the bulk's places.", "search": "Basin hopping with short anneals, on the learned potentials PET-MAD-XS and PET-MAD-S (1.6), which have no spin, tried 9,612 structures, with the added atoms on the surface, in its bonds and beneath it. From the lowest, 400 more were tried on another learned potential. In at least one round the lowest there didn't count, as part of its layer had come off or stood too high. The lowest structures on like materials, at a lower coverage (repeated at other sites) and with other added elements were also tried here, first on a learned potential. The surface's own atoms could move, but none was added or lost. A structure didn't count if a molecule had come off, if two like added atoms had bonded, if one lay among the held atoms, or if it stood over 6 Å above the starting top. DFT calculated 20 of them and relaxed 11, with PET-MAD-S choosing the optimiser's steps. DFT ranked them without spin, apart from the few that had a search for lower states, and then tried 18 of the others again with spin. The lowest in this cell needn't be the real surface's form, nor one that it can reach.", "known_errors": "This kind's check against measurements passed for structures, and missed for energies and levels. In r²SCAN+rVV10, 25 bond lengths of adatoms on metals, Si and Ge were off by a mean 1.3% (0.03 Å), and the commonest site was right in all 30 layers, though for I on Ni(100) the lowest structure was a rebuilt one, and not the measured overlayer. It overbound H, O, Cl and I on metals by a mean 12% of the bond to the free atom (0.41 eV in 14 cases, against a mark of 8%), and by 28% in the four with a halogen. On those 14, rev-vdW-DF2 erred by 12% and RPBE by 5%. They take the lowest calculated coverage, which can be below the measured one. In r²SCAN+rVV10, eight changes of a work function, ionisation energy or electron affinity were off by a mean 38% (0.51 eV, against a mark of 25%), and 11 of 12 measured signs were right. The largest error was 87% (2.6 eV), for O on diamond, where the search found a rebuilt layer that the real surface needn't have. Against nine measured enthalpies of reactions among main-group gases, the bare electronic energies were off by a mean 2% (0.16 eV) in r²SCAN+rVV10, 8% in RPBE, 5% in rev-vdW-DF2 and 2% in HSE06. Against four of tungsten's fluorides, which also lack spin–orbit coupling, r²SCAN+rVV10 overbound by a mean 7% (0.9 eV). Removal energies haven't been checked against measurements, and aren't etch rates. They can jump by several eV between coverages, with how well the hole heals. Of about 1,600 whose remaining atoms another calculation also reached, a fifth were over 10% lower with the rest in its lowest known form. RPBE's removal energies can be far below the others'. In one test each on Si, TiN and HfO₂, relaxing the slabs in RPBE at its own volume raised them by 1, 5 and 19% (up to 0.65 eV), which closed under a fifth of that difference. A second search, twice as hard and from another seed, ended over 0.05 eV a cell above or below the first in 3 of 78 plain overlayers, and in 33 of 76 rebuilt layers. Those 33 differed by a median 3% of the mean reaction energy (0.04 eV), and four by over 10%. On the same structures and one k-point, VASP differed from our DFT code by a mean 0.7% in both 173 reaction energies (0.01 eV) and 100 removal energies (0.03 eV). Lower structures can still have been missed. A rebuilt layer's shift of levels depends on the structure that its search ended in, which all the methods share. In 76 such layers a second search moved it by a mean 22% (0.24 eV) in r²SCAN+rVV10, and by up to 2 eV, with a change of sign. It moved 78 plain overlayers' shifts by a mean 4%, and seven of those by 0.05 to 0.5 eV.", "lowest_structure_in_r²SCAN+rVV10": "Back bonds broken in the cell: 23. Added atoms that lie beneath a neighbour: 4. Atoms other than H, N, O, S and halogens that lie over 1.2 Å from the starting places that they best match: 3 Cu (up to 6.0 Å; 3 lifted by over 1.5 Å, and at most 4.5).", "reaction_energies_eV (negative is downhill)": [{"reaction": "1/2 Cl₂(g) → Cl(surface)", "mean_from_the_starting_surface": {"r²SCAN+rVV10": -1.63, "RPBE": -1.03, "rev-vdW-DF2": -1.4}, "methods_on_its_sign": "they agree", "mean_from_6_to_9_in_the_cell": {"r²SCAN+rVV10": -1.04, "RPBE": -1.0, "rev-vdW-DF2": -1.01}}, {"reaction": "Cl(g) → Cl(surface)", "mean_from_the_starting_surface": {"r²SCAN+rVV10": -2.94, "RPBE": -2.32, "rev-vdW-DF2": -2.81}, "methods_on_its_sign": "they agree"}, {"reaction": "HCl(g) → Cl(surface) + 1/2 H₂(g)", "mean_from_the_starting_surface": {"r²SCAN+rVV10": -0.67, "RPBE": -0.12, "rev-vdW-DF2": -0.54}, "methods_on_its_sign": "they agree"}], "taking_off_an_atom": {"about": "The energy to take one atom of the surface into the gas, alone or with ligands from within 5 Å. PET-MAD-S ranked up to 12 unlike atoms that have enough within that reach, mostly with only their own and the nearest others, and DFT relaxed what the easiest of those left behind. That had no further search, so each value is an upper bound on its reaction's energy in this cell. A lone atom was taken from a modified site. Bonds and moves are net changes, since a like atom can drop into the hole. Only these products were tried.", "from_this_surface": [{"leaves_as": "Cu(g)", "its_unpaired_electrons_in_r²SCAN+rVV10": 1, "energy_eV": {"r²SCAN+rVV10": 4.97, "RPBE": 4.11, "rev-vdW-DF2": 4.54}, "methods_on_the_sign": "they agree", "bonds_cut": {"Cu–Cu": 1, "Cu–Cl": 4}, "atoms_tried": 3, "largest_move_of_the_rest_Å": 0.95}, {"leaves_as": "CuCl(g)", "its_unpaired_electrons_in_r²SCAN+rVV10": 0, "energy_eV": {"r²SCAN+rVV10": 3.09, "RPBE": 2.12, "rev-vdW-DF2": 2.74}, "methods_on_the_sign": "they agree", "bonds_cut": {"Cu–Cu": 1, "Cu–Cl": 2}, "its_ligands": "It had 1 of its 1 ligand already.", "atoms_tried": 3, "largest_move_of_the_rest_Å": 1.37}, {"leaves_as": "CuCl₂(g)", "its_unpaired_electrons_in_r²SCAN+rVV10": 1, "energy_eV": {"r²SCAN+rVV10": 1.63, "RPBE": 0.99, "rev-vdW-DF2": 1.59}, "methods_on_the_sign": "they agree", "bonds_cut": {"Cu–Cl": 4}, "net_bonds_gained_by_the_rest": {"Cu–Cu": 4, "Cu–Cl": 3}, "its_ligands": "It had 2 of its 2 ligands already.", "atoms_tried": 3, "largest_move_of_the_rest_Å": 2.93}], "from_the_starting_surface": [{"leaves_as": "Cu(g)", "its_unpaired_electrons_in_r²SCAN+rVV10": 1, "energy_eV": {"r²SCAN+rVV10": 5.08, "RPBE": 3.77, "rev-vdW-DF2": 4.41}, "methods_on_the_sign": "they agree", "bonds_cut": {"Cu–Cu": 9}, "atoms_tried": 1, "largest_move_of_the_rest_Å": 0.04}]}, "the_modified_layer": {"about": "All in r²SCAN+rVV10, as means over each group. For the surface's own atoms, two numbers are the values before and after the modification. Bonds are judged by distance. A back bond joins two of the starting surface's atoms, other than H and terminal groups, and counts as broken once it's 25% longer or another atom has gone into it. ICOHP (more negative for a stronger covalent bond, and not a bond energy) and the bond order ICOBI come from our DFT code's own, still provisional projection, and compare only between bonds of the same elements. Bader's charges are left out where their basins are in doubt. Löwdin's depend on the projection, and show only trends.", "added_atoms": [{"atoms": "4 Cl, bonded to 3 Cu, with at least one of those over 0.6 Å above it", "height_over_those_Å": 0.66, "Bader_charge_e": -0.55, "Löwdin_charge_e": -0.48, "Cl–Cu": {"length_Å": 2.338, "range_Å": [2.22, 2.56], "ICOHP_eV": -1.37, "ICOBI": 0.18}}, {"atoms": "4 Cl, bonded to 2 Cu", "height_over_those_Å": 0.76, "Bader_charge_e": -0.54, "Löwdin_charge_e": -0.47, "Cl–Cu": {"length_Å": 2.187, "range_Å": [2.11, 2.25], "ICOHP_eV": -2.2, "ICOBI": 0.31}}, {"atoms": "1 Cl, bonded to 4 Cu", "height_over_those_Å": 1.4, "Bader_charge_e": -0.54, "Löwdin_charge_e": -0.46, "Cl–Cu": {"length_Å": 2.48, "range_Å": [2.33, 2.6], "ICOHP_eV": -0.87, "ICOBI": 0.11}}], "lowest_and_highest_added_atom_over_the_starting_top_Å": [-0.11, 4.62], "mean_distance_to_the_nearest_like_added_atom_Å": {"Cl": 3.38}, "the_surface's_atoms": [{"atoms": "11 Cu, bonded to 1 Cl of the added atoms", "rise_Å": -0.01, "Bader_charge_e": [-0.01, 0.2], "change_of_Löwdin_charge_e": 0.17, "back_bonds_an_atom": {"before": 9.8, "kept": 8.4, "broken": 1.5}, "kept_back_bonds": {"to": "Cu", "length_Å": [2.513, 2.512], "ICOHP_eV": [-0.84, -0.83], "ICOBI": [0.115, 0.117]}}, {"atoms": "1 lifted Cu, bonded to 2 Cl of the added atoms", "rise_Å": 4.46, "Bader_charge_e": [-0.03, 0.64], "change_of_Löwdin_charge_e": 0.46, "size_of_the_Hirshfeld_moment_μB": [0, 0.06], "back_bonds_an_atom": {"before": 9.0, "kept": 1.0, "broken": 8.0}, "kept_back_bonds": {"to": "Cu", "length_Å": [2.518, 2.685], "ICOHP_eV": [-0.92, -0.42], "ICOBI": [0.135, 0.083]}}, {"atoms": "1 Cu, bonded to 3 Cl of the added atoms", "rise_Å": 0.11, "Bader_charge_e": [-0.03, 0.39], "change_of_Löwdin_charge_e": 0.32, "back_bonds_an_atom": {"before": 9.0, "kept": 7.0, "broken": 2.0}, "kept_back_bonds": {"to": "Cu", "length_Å": [2.511, 2.576], "ICOHP_eV": [-0.84, -0.72], "ICOBI": [0.12, 0.109]}}, {"atoms": "2 lifted Cu, bonded to 4 Cl of the added atoms", "rise_Å": 3.59, "Bader_charge_e": [-0.03, 0.76], "change_of_Löwdin_charge_e": 0.61, "size_of_the_Hirshfeld_moment_μB": [0, 0.15], "back_bonds_an_atom": {"before": 9.0, "kept": 0.5, "broken": 8.5}, "kept_back_bonds": {"to": "Cu", "length_Å": [2.518, 2.685], "ICOHP_eV": [-0.92, -0.42], "ICOBI": [0.135, 0.083]}}], "broken_back_bonds_in_the_cell": 23, "the_cell's_net_and_summed_absolute_moments_μB": {"after": [0.51, 0.5]}}, "levels_eV": {"work_function_before_and_after": {"r²SCAN+rVV10": [4.95, 6.08], "RPBE": [4.66, 5.84], "rev-vdW-DF2": [5.06, 6.18]}, "its_change": {"r²SCAN+rVV10": 1.14, "RPBE": 1.18, "rev-vdW-DF2": 1.12}}, "other_structures": {"others_that_r²SCAN+rVV10_relaxed_to_within_0.01_to_0.2_eV_a_cell": 7, "some_with_other_sites_or_bonds (which needn't be the next lowest)": [{"r²SCAN+rVV10_energy_above_this_one_eV_a_cell": 0.11, "added_atoms": "3 Cl bonded to 3 Cu; 2 Cl bonded to 2 Cu; 2 Cl bonded to 3 Cu, with at least one of those over 0.6 Å above it; 1 Cl bonded to 4 Cu, with at least one of those over 0.6 Å above it; 1 Cl bonded to 5 Cu, with at least one of those over 0.6 Å above it. Broken bonds of the surface's own: 21."}, {"r²SCAN+rVV10_energy_above_this_one_eV_a_cell": 0.12, "added_atoms": "3 Cl bonded to 3 Cu, with at least one of those over 0.6 Å above it; 2 Cl bonded to 2 Cu; 2 Cl bonded to 4 Cu, with at least one of those over 0.6 Å above it; 1 Cl bonded to 3 Cu; 1 Cl bonded to 5 Cu. Broken bonds of the surface's own: 27. New ones: 2."}]}, "structure": {"about": "Relaxed in r²SCAN+rVV10, in Cartesian Å, and without its 36 deepest atoms.", "cell": [[8.721, 0.0, 0.0], [-4.36, 7.553, 0.0], [0.0, 0.0, 28.0]], "added": ["Cl 4.26 0.29 14.82", "Cl 2.06 4.21 14.68", "Cl -2.01 3.50 14.25", "Cl 0.67 2.03 12.13", "Cl 6.65 0.37 12.11", "Cl 3.98 2.52 12.02", "Cl 0.12 5.38 11.97", "Cl -3.48 6.03 11.75", "Cl 6.63 3.58 10.09"], "others": ["Cu 0.96 6.02 14.66", "Cu 0.12 3.61 13.81", "Cu 5.57 1.70 13.75", "Cu -0.78 1.35 10.31", "Cu 3.65 3.85 10.24", "Cu 3.62 6.33 10.22", "Cu 1.42 0.03 10.22", "Cu -0.81 6.33 10.19", "Cu 3.64 1.26 10.18", "Cu 1.45 5.03 10.17", "Cu 1.48 2.55 10.13", "Cu 1.40 7.54 10.11", "Cu 2.90 5.03 8.21", "Cu 2.90 0.01 8.19", "Cu 0.71 1.25 8.18", "Cu 2.91 7.55 8.18", "Cu 5.08 6.29 8.16", "Cu 5.08 3.77 8.16", "Cu 2.91 2.54 8.16", "Cu -1.45 5.03 8.15", "Cu 0.70 6.29 8.15", "Cu 7.28 2.48 8.14", "Cu 0.74 3.78 8.12", "Cu 5.07 1.24 8.12"]}, "run_times": ["r²SCAN+rVV10 relaxation of the starting surface in our DFT code, with other functionals' single points (60 atoms): 831 s on 16 vCPUs (AMD EPYC).", "r²SCAN+rVV10 relaxations of a gas in our DFT code, with other functionals' single points, 7 runs (1 to 3 atoms): 29 to 643 s each on 8 vCPUs (AMD EPYC).", "relaxations with the treatment undone, on the learned potential PET-MAD-S (1.6): 25 s on 32 vCPUs (AMD EPYC).", "r²SCAN+rVV10 relaxations of the surfaces that products leave behind, in our DFT code, with other functionals' single points, 2 runs (59 to 67 atoms): 465 to 4,852 s each on 32 vCPUs (AMD EPYC).", "basin hopping on the learned potentials PET-MAD-XS and PET-MAD-S (1.6), 2 runs (69 atoms): 1,153 to 1,605 s each on 16 vCPUs (AMD EPYC).", "random changes to structures, with no calculation, 2 runs: 4 to 6 s each on 4 vCPUs (AMD EPYC).", "relaxations with a learned potential, and not DFT, 5 runs (69 atoms): 2 to 33 s each on one shared H100.", "r²SCAN+rVV10 relaxations of a coverage's candidates in our DFT code, with other functionals' single points, 2 runs (69 atoms): 3,730 to 12,255 s each on 32 vCPUs (AMD EPYC, Intel Xeon)."]}